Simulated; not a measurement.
{"formula": "Cu2MgSiTeSe3", "space_group": "Cm", "property": "point defect", "of": {"defect": "Dy on Cu's site"}, "method": {"name": "HSE06 supercell at one k-point, with the atoms held where r²SCAN left them after a search in PBEsol, and corrected for its size, with the 4f electrons of Dy held in the core, as many as Dy³⁺ has", "program": "VASP 6.6.1, with our DFT code for the band gap and the permittivities, and pydefect 0.10.1 for the correction", "known_error": "This sort of defect wasn't checked systematically, but donors' levels deeper than 0.1 eV were 0.3 eV from measured ones on average, and anion vacancies' 0.5 eV; any level at which the 4f shell of Dy gains or loses an electron is missing, and so is any charge that needs one."}, "notes": ["Charges from +2 to 0 were calculated, in a supercell of 48 atoms whose images lie 10.7 Å apart. There, at one mean-value k-point, away from Γ, VASP relaxed 13 defect structures with PBEsol, and then, with r²SCAN, the best at each charge that the defect held. A relaxation stops, often at its first step in the second functional, once it is predicted to gain under 4 meV more in the first or 8 meV in the second, and that gain is counted. One that runs out of steps may have up to 50 meV left. The size correction (after Kumagai and Oba) uses a static permittivity of 9.5 to 10.0 by axis.", "Only the nearest neighbours are listed, so longer bonds may be left out.", "The remaining notes are on the crystal's structure and ground state.", "r²SCAN puts Cu's and Ag's filled d levels too high, so such a compound's gap is typically 0.6 to 1.1 eV too narrow, and can close."], "caution": "Some of these results are doubtful; see the notes after them.", "values": {"host_band_gap_eV": 1.78, "stable_charges": [2, 0], "further_charges_may_be_stable": true, "transition_levels": [{"charges": "+2/0", "above_valence_band_eV": 1.11, "below_conduction_band_eV": 0.67}]}, "structure": {"cell": {"a": 8.221, "b": 8.182, "c": 6.846, "beta": 125.95}, "sites": [["Cu", "4b", 0, 0.2374, 0], ["Mg", "2a", 0.4959, 0, 0.4671], ["Si", "2a", 0.9797, 0, 0.4823], ["Te", "2a", 0.3571, 0, 0.7535], ["Se", "2a", 0.885, 0, 0.7397], ["Se", "4b", 0.3611, 0.2746, 0.2292]], "relaxed_in": "r²SCAN", "starting_structure": "a calculated one from the Open Quantum Materials Database"}, "ground_state": {"method": "r²SCAN", "program": "our DFT code", "energy_above_hull_meV_per_atom": 49, "magnetic_order": "none"}, "notes_on_the_results": {"notes": ["VASP then ran HSE06 on three of the defect's structures and on the perfect cell, with the atoms held. Those are the states that were stable in r²SCAN or might become so, and the hybrid hasn't tested any other charge. The valence-band top is the perfect cell's highest level, moved by r²SCAN's step from its k-point to the true top, and the gap of 1.8 eV is HSE06's by our DFT code. These values leave out spin–orbit coupling, which narrows the ground state's gap by 0.04 eV.", "As the Fermi level rises through the gap, the defect's charge goes from +2 to 0. (+2/0) lies 1.11 eV above the valence-band top and 0.67 eV below the conduction-band bottom. It takes more than one electron at once, but there the charge +1 lies 0.05 eV higher, so near that a negative U isn't shown. No negative state was found to be stable in the gap.", "Counting from the valence-band top, the study from r²SCAN's energies, in the same gap, has (+2/0) at 1.14 eV.", "At a charge of +2, it has 3 Se at 2.67 to 2.73 Å, 1 Te at 3.12 Å and 1 Cu at 3.17 Å, where Cu had 3 Se at 2.42 Å and 1 Te at 2.55 Å, and lies 0.8 Å off the site. At a charge of 0, it has 4 Se at 2.72 to 2.92 Å, 1 Cu at 2.95 Å and 1 Te at 3.01 Å, where Cu had 3 Se at 2.42 Å and 1 Te at 2.55 Å, and lies 1.1 Å off the site, and one Se atom has moved 0.8 Å towards the defect's site.", "The 4f electrons of Dy are held in the core, so any band edge, level or trapping that they would bring is left out. No run was made at a negative charge, since the search stops where PBEsol shows no level of the defect's own for more electrons, so such a state isn't ruled out."]}, "run_times": {"this_property": ["Our DFT code, r²SCAN single point (8 atoms, 60 k-points): 10 s on 4 vCPUs (AMD EPYC).", "Our DFT code, HSE06 single point with band energies (8 atoms, 75 k-points, bands at 4 k-points): 1.7 min on 16 vCPUs (AMD EPYC).", "Our DFT code, r²SCAN single point with band energies (8 atoms, 5×5×5 k-mesh, bands at 4 k-points): 16 s on 4 vCPUs (AMD EPYC).", "Our DFT code, r²SCAN DFPT Γ-point phonons, permittivity and Born charges with their ground state (8 atoms, 128 k-points, 432-point k-mesh for the density and further k-points of its own for the field's response): 2.3 min on 16 vCPUs (AMD EPYC).", "pydefect, finite-size charge corrections, 13 runs: 2 to 5 s each on 4 vCPUs, summing to 38 s.", "Its runs, timed or not, include those on the perfect crystal, and the semilocal search for the defect's structures."]}}